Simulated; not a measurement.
{"formula": "Na2LiNpO4", "space_group": "P2/m", "property": "relaxed structure and formation energy", "method": {"name": "r²SCAN", "program": "dft", "known_error": "On compounds of Pa to Cm in our tests, with or without rVV10, it missed over 50 measured formation enthalpies by 0.07 to 0.08 eV per atom and 147 volumes by 2.2% on average."}, "notes": ["A learned potential took the relaxation's first steps, and DFT finished it. No distortion of lower symmetry was looked for, except any that an order of spins or orbitals brings, so the crystal may be unstable against one.", "The values with spin–orbit coupling rest on a further run, with no atom moved and the spins started along c. All the others leave it out. With Pa to Cm we haven't tested the coupling's effect on the formation energy against measurement, and it can differ much between functionals and between programs.", "The hull is built from a list of measured and predicted phases of these elements, in the same method. Most of those were relaxed by a learned potential and then loosely by DFT, which in a few left the potential's cell as it was.", "In our tests the cohesive energies of Th to Cm missed by up to 1 eV per atom.", "A label such as Na1 counts that element's sites, in the structure's order.", "The formation energy is relative to bcc Na, bcc Li, α-Np and O₂ molecules.", "Our list of phases has no other structure of this formula, so none was compared.", "A partly filled 5f shell has several states in r²SCAN, and a calculation can end in one that is up to 0.1 eV per atom above the lowest, with another gap and another ranking of the magnetic orders.", "The moments on neptunium are the spins alone, without the orbital moment, which opposes the spin and is usually as large or larger. The real moments on neptunium, and their order, may be quite different, or they may vanish.", "Neptunium has no stable isotope, so this crystal is radioactive.", "r²SCAN can choose the wrong magnetic order, or give one to a crystal that really has none."], "caution": "Some of these results are doubtful; see the notes after them.", "values": {"formation_energy_eV_per_atom": -2.58, "energy_above_hull_meV_per_atom": 21, "cohesive_energy_eV_per_atom": 5.01, "band_gap_eV": 1.2, "gap_is_direct": false, "least_direct_gap_eV": 1.3, "density_g_per_cm3": 5.88, "volume_Å3_per_atom": 12.5, "magnetic_order": "ferromagnetic", "kind_of_order_is_decided_in_this_method": false, "net_moment_μB_per_formula_unit": 2.0, "formation_energy_with_spin_orbit_eV_per_atom": -2.598, "band_gap_with_spin_orbit_eV": 1.16, "dimensions_of_bonding": 3, "is_polar": false, "nearest_neighbours_Å": {"Np–O": 1.97, "Li–O": 2.05, "Na–O": 2.34}, "neighbours": {"Na1": "6 O (2 at 2.40 and 4 at 2.53 Å) [NaO₆ octahedron, angles 84 to 96°]", "Na2": "6 O (2 at 2.34 and 4 at 2.42 Å) [NaO₆ octahedron, angles 80 to 100°]", "Li": "6 O (2 at 2.05 and 4 at 2.38 Å, the nearest two 180° apart) [LiO₆ octahedron, uneven bonds, angles 83 to 97°]", "Np": "6 O (2 at 1.97 and 4 at 2.27 Å, the nearest two 180° apart) [NpO₆ octahedron, uneven bonds, angles 81 to 99°]", "O1": "1 Np at 1.97 Å, 2 Li at 2.38 Å and 3 Na (1 at 2.40 and 2 at 2.42 Å)", "O2": "1 Li at 2.05 Å, 2 Np at 2.27 Å and 3 Na (1 at 2.34 and 2 at 2.53 Å)"}, "shortest_distances_of_other_pairs_Å": {"Na–Na": 3.18, "Li–Np": 3.18, "Na–Li": 3.3, "Na–Np": 3.3, "Li–Li": 3.44, "Np–Np": 3.44}, "lowest_mixture_of_other_formulas": [{"formula": "Na3NpO4", "space_group": "Fmmm", "share_of_atoms": 0.667, "formation_energy_eV_per_atom": -2.541}, {"formula": "Li6NpO6", "space_group": "R-3m", "share_of_atoms": 0.271, "formation_energy_eV_per_atom": -2.495, "structure_is_by_analogy": true}, {"formula": "NpO2", "space_group": "Fm-3m", "share_of_atoms": 0.062, "formation_energy_eV_per_atom": -3.689, "structure_is_from": "the Materials Project"}], "energy_above_that_mixture_meV_per_atom": 21}, "structure": {"cell": {"a": 5.344, "b": 3.444, "c": 5.638, "beta": 105.53}, "sites": [["Na", "1a", 0, 0, 0], ["Na", "1e", 0.5, 0.5, 0], ["Li", "1f", 0, 0.5, 0.5], ["Np", "1g", 0.5, 0, 0.5], ["O", "2m", 0.2722, 0, 0.7234], ["O", "2n", 0.2624, 0.5, 0.2933]], "relaxed_in": "r²SCAN", "before_relaxation": {"source": "a calculated one from the Alexandria database", "space_group": "P2/m", "cell": {"a": 5.409, "b": 3.44, "c": 5.737, "beta": 105.89}, "sites": [["Na", "1a", 0, 0, 0], ["Na", "1e", 0.5, 0.5, 0], ["Li", "1f", 0, 0.5, 0.5], ["Np", "1g", 0.5, 0, 0.5], ["O", "2m", 0.2707, 0, 0.72], ["O", "2n", 0.2677, 0.5, 0.2942]]}}, "notes_on_the_results": {"notes": ["Through its 6 O, Na1 shares edges with 6 Na, 4 Li and 2 Np, and corners with 6 Np. Through its 6 O, Na2 shares edges with 6 Na, 2 Li and 4 Np, and corners with 6 Li. Through its 6 O, Li shares edges with 6 Na, 2 Li and 4 Np, and corners with 6 Na. Through its 6 O, Np shares edges with 6 Na, 4 Li and 2 Np, and corners with 6 Na.", "The magnetic order is undecided, since the lowest states are too close to rank with confidence.", "The band gap is indirect, from the zone-boundary point k = (0.5, 0, −0.5) to a point near k = (0.49, 0.31, −0.47). Both edges of the gap belong to the majority spin. The least direct gap within one spin lies at a point near k = (0.01, 0.24, 0.47). r²SCAN puts the filled 5f levels of neptunium too high and the empty ones too low, so the real gap may be much wider than r²SCAN's, as it was by 1.5 to 2 eV in our tests of three dioxides. Here k is in the reciprocal axes of the conventional cell."]}, "run_times": {"relaxation_and_ground_state": ["The learned potential PET-OMat, first guess at the structure, which DFT may not use (8 atoms): 8 s on 4 vCPUs (AMD EPYC).", "r²SCAN single point, 11 runs: from 9 s (8 atoms, 96 k-points, light settings) to 46 s (16 atoms, 48 k-points, spin-polarised, light settings) on 4 vCPUs (Intel Xeon), summing to 5.3 min.", "r²SCAN single point, 15 runs (spin-polarised): from 9 s (16 atoms, 48 k-points, light settings) to 46 s (32 atoms, 24 k-points, light settings) on 16 vCPUs, summing to 5.3 min.", "r²SCAN relaxation (8 atoms, 96 k-points, spin-polarised, 8 steps): 31 s on 16 vCPUs (Intel Xeon).", "r²SCAN single point with band energies, 2 runs (8 atoms, 432 k-points, spin-polarised): 16 s (bands at 41 k-points) and 30 s (bands at 150 k-points) on 16 vCPUs (Intel Xeon).", "r²SCAN single point with band energies (8 atoms, 54 k-points, bands at 22 k-points, spin-polarised): 43 s on 4 vCPUs (Intel Xeon).", "r²SCAN+SOC single point with band energies (8 atoms, 54 k-points, bands at 22 k-points): 2.3 min on 4 vCPUs (Intel Xeon).", "Together these used 2.3 vCPU-hours."]}}